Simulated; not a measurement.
{"material": "amorphous SiO₂/largely crystalline HfO₂ with an oxide layer of 75% Ag and 25% B", "family": "dipole layers between amorphous silica and largely crystalline hafnia", "design": {"dopant": "B", "codopant": "Ag", "share": 75}, "added_cations_1e14_per_cm2": {"Ag": 5.44, "B": 1.81}, "method": "Learned potentials made this structure. NEP89 quenched the two films, and PET-MAD relaxed them, and then, with every mass set to 25 u, melted the middle of the stack at 5000 K, held it at 3200 K for 4.5 ps, cooled it to 1400 K in 9 ps and then to 100 K, and relaxed it. r²SCAN at 500 eV (PAW, Γ point, dipole correction) then relaxed it for up to 12 steps, towards 0.12 eV/Å. Atoms tagged 0 stayed where the potentials put them, and those tagged 2 moved as one body. The undoped stacks' and crystalline oxides' values were calculated beforehand in the DFT code, with the same PAW files. A threshold shift is the vacuum step of a blank, which is the same stack with a layer of HfO₂, less this stack's.", "check_against_measurements": "This method missed its check: for six elements, differences between mean shifts were 0.32 V off, where 0.25 was allowed and predicting no change gives 0.44. That supports a large change's direction, and not its size. The other quantities are unchecked. No measured shift was compared for Ag. No measured shift was compared for B.", "limits": "There is no silicon channel, gate metal or fixed charge, and the layer was put at the interface by hand. The potentials have no explicit long-range electrostatics. PET-MAD's energies favour large dipoles more than r²SCAN's do, so it probably exaggerates differences between layers. The slab's free faces can set its gap. The melt's height is fixed by an assumed volume for each oxide, which the added thickness mostly repeats.", "note": "This is one small glass. Its step scatters from glass to glass by 0.6 to 1.2 V, depending on the layer, so only the mean of many is a prediction. A state's shares are as the DFT code divides it among the atoms, and another division would give other shares.", "zero_of_the_shifts": "The blank only adds HfO₂ to HfO₂, which should shift nothing, yet its vacuum step lies 0.26 ± 0.05 V from that of the stack with no layer, for an unknown cause. So the zero of these shifts is unsure by about that much, and those from the blank were mostly more negative than the measured ones.", "threshold_shift_of_all_cells_V": {"mean": -0.777, "standard_error": 0.094, "cells": 124, "mean_from_the_stack_with_no_layer": -0.51}, "r2SCAN": {"vacuum_step_hafnia_less_silica_eV": -0.561, "slab_gap_eV": 2.13, "highest_filled_state_shares": {"O": 0.45, "Si": 0.01, "Hf": 0.03, "Ag": 0.51, "B": 0.0}, "lowest_empty_state_shares": {"O": 0.35, "Si": 0.01, "Hf": 0.03, "Ag": 0.6, "B": 0.01}, "threshold_shift_V": -0.734, "largest_force_left_eV_per_angstrom": 0.115, "dopants": {"Ag": {"effective_coordination_number": 4.12, "oxygen_bond_angstrom": 2.443, "share_of_its_oxygens_on_Si": 0.27, "share_of_its_oxygens_on_Hf": 0.77}, "B": {"effective_coordination_number": 2.98, "oxygen_bond_angstrom": 1.383, "share_of_its_oxygens_on_Si": 0.33, "share_of_its_oxygens_on_Hf": 0.67}}, "Si_O_Si_bridges": 44, "oxygens_on_one_Si": 8, "O_O_bonds": 0}, "structure_from_the_learned_potentials": {"cell_angstrom": [10.5, 10.5, 29.0], "elements": "O O Si O O O O Si O O O Si O O O Si O Si Si O O O O O O O Si O Si Si O O O Si O O Si O Si O Si O O O O Si O O Si O Si O O O O Si O O Si O O Si Si O O Si Si O Si Si O O O O Hf O O O O O O O O O Hf Hf O Hf Hf O O Hf O Hf O O O Hf O Hf Hf O O O O O O Hf Hf O O O Hf Hf O O Hf O Hf O O Hf O O O Hf O O O O Hf Hf O Hf O O O Hf O O O O Hf Hf Ag O Ag O O O Ag Ag Ag O B O Ag B", "tags": "10001001100001100100101100100110101011111001100111110011100001001111001122121112221222121112211211212121222122111212121122221221111222112111212111111111111111", "positions_angstrom": [[6.43, 9.061, 10.119], [10.329, 9.98, 5.664], [3.38, 1.358, 6.367], [6.757, 5.049, 8.56], [0.727, 9.224, 10.129], [6.169, 8.656, 5.863], [4.841, 9.188, 8.046], [3.61, 8.889, 12.021], [4.078, 10.046, 13.047], [3.032, 5.545, 5.438], [8.821, 7.913, 5.739], [7.364, 7.682, 6.407], [7.902, 3.769, 6.592], [8.497, 7.256, 10.286], [3.132, 2.237, 10.686], [0.332, 0.782, 6.482], [10.494, 8.426, 7.772], [4.125, 2.099, 9.41], [10.331, 9.633, 8.861], [9.469, 2.91, 8.588], [9.344, 3.849, 10.969], [4.723, 3.605, 9.188], [1.475, 3.695, 12.357], [5.211, 0.886, 9.702], [10.488, 4.592, 6.883], [1.016, 7.548, 5.473], [10.396, 3.282, 9.856], [3.54, 8.05, 6.101], [9.413, 3.357, 7.027], [5.815, 6.597, 12.2], [9.985, 2.188, 13.335], [0.295, 0.471, 8.085], [0.405, 1.931, 10.613], [10.304, 8.426, 6.142], [5.78, 5.682, 10.845], [1.853, 0.997, 6.046], [0.627, 9.088, 11.735], [7.197, 7.478, 12.412], [2.858, 2.885, 12.185], [7.724, 3.521, 12.851], [10.124, 1.372, 11.965], [9.912, 2.078, 6.16], [6.963, 6.157, 6.103], [6.813, 3.198, 10.425], [0.915, 4.452, 9.362], [3.625, 4.202, 6.204], [1.872, 6.428, 7.604], [3.032, 1.689, 13.304], [7.789, 8.44, 9.436], [3.821, 9.322, 10.474], [5.969, 4.432, 9.814], [8.522, 1.369, 11.433], [3.558, 1.579, 7.974], [3.666, 2.724, 5.515], [5.668, 3.264, 14.513], [5.06, 9.775, 9.538], [4.552, 7.6, 12.261], [4.324, 0.111, 5.9], [2.386, 6.914, 6.12], [5.187, 4.408, 6.572], [7.48, 7.823, 8.006], [8.742, 7.14, 11.902], [4.714, 9.126, 6.444], [2.556, 3.998, 7.428], [9.802, 8.32, 12.244], [4.754, 4.416, 13.87], [8.024, 2.95, 11.41], [0.403, 0.041, 12.366], [6.7, 4.818, 6.949], [1.29, 4.928, 7.84], [9.318, 5.842, 12.563], [8.782, 9.72, 9.318], [6.439, 5.744, 23.497], [1.188, 8.498, 21.737], [4.625, 5.312, 19.29], [1.18, 5.77, 21.545], [7.198, 0.584, 14.455], [8.999, 3.837, 15.189], [3.719, 4.948, 14.987], [4.692, 8.499, 21.725], [4.691, 0.524, 21.54], [6.439, 0.493, 23.493], [5.295, 4.884, 17.485], [2.936, 5.745, 23.491], [9.941, 9.617, 22.034], [8.187, 1.78, 23.13], [4.988, 2.706, 18.862], [8.187, 7.029, 23.127], [8.252, 0.389, 19.316], [2.425, 1.652, 19.133], [0.637, 5.104, 14.75], [4.688, 1.782, 23.124], [4.687, 3.248, 21.734], [1.03, 3.241, 19.25], [4.091, 3.92, 12.468], [9.938, 8.182, 23.562], [7.467, 10.1, 17.605], [4.312, 0.966, 19.466], [6.436, 8.185, 23.549], [6.739, 3.448, 18.063], [4.688, 7.034, 23.118], [5.669, 8.617, 16.335], [6.436, 2.934, 23.558], [0.937, 3.978, 17.456], [1.184, 3.245, 21.734], [9.936, 5.74, 23.497], [8.194, 8.494, 21.737], [10.116, 4.989, 16.469], [9.934, 4.364, 22.027], [9.935, 2.932, 23.555], [6.39, 9.964, 19.918], [9.992, 4.388, 19.949], [7.517, 2.568, 14.62], [2.935, 4.366, 22.027], [7.322, 7.356, 18.886], [2.942, 8.184, 23.548], [1.117, 10.456, 19.358], [9.942, 0.492, 23.506], [10.22, 4.217, 13.303], [9.851, 9.706, 19.956], [2.936, 2.934, 23.554], [2.941, 9.617, 22.023], [8.194, 0.518, 21.549], [4.69, 5.769, 21.542], [7.681, 2.197, 19.23], [1.187, 1.781, 23.126], [2.943, 0.493, 23.491], [4.418, 7.26, 18.873], [4.738, 10.477, 17.823], [10.379, 1.531, 18.952], [6.072, 0.142, 16.111], [6.438, 4.366, 22.028], [8.185, 3.241, 21.734], [1.185, 7.031, 23.126], [6.552, 4.75, 19.853], [2.964, 9.783, 19.942], [8.186, 5.769, 21.545], [8.519, 5.909, 19.424], [4.316, 0.708, 15.094], [8.383, 4.826, 17.708], [1.184, 0.522, 21.545], [10.146, 7.024, 18.857], [6.445, 9.617, 22.023], [5.944, 8.608, 18.4], [4.936, 6.643, 15.884], [0.278, 6.994, 16.608], [3.16, 8.749, 16.981], [5.747, 5.66, 13.493], [6.8, 2.117, 16.532], [1.058, 8.825, 17.982], [7.066, 9.964, 12.556], [2.134, 7.082, 19.801], [2.213, 6.567, 15.367], [2.044, 8.491, 12.257], [0.296, 7.646, 17.82], [2.831, 4.451, 19.823], [3.942, 3.038, 16.452], [3.803, 0.681, 13.84]]}, "structure_after_r2SCAN": {"cell_angstrom": [10.5, 10.5, 29.0], "elements": "O O Si O O O O Si O O O Si O O O Si O Si Si O O O O O O O Si O Si Si O O O Si O O Si O Si O Si O O O O Si O O Si O Si O O O O Si O O Si O O Si Si O O Si Si O Si Si O O O O Hf O O O O O O O O O Hf Hf O Hf Hf O O Hf O Hf O O O Hf O Hf Hf O O O O O O Hf Hf O O O Hf Hf O O Hf O Hf O O Hf O O O Hf O O O O Hf Hf O Hf O O O Hf O O O O Hf Hf Ag O Ag O O O Ag Ag Ag O B O Ag B", "tags": "10001001100001100100101100100110101011111001100111110011100001001111001122121112221222121112211211212121222122111212121122221221111222112111212111111111111111", "positions_angstrom": [[6.441, 9.05, 10.121], [10.329, 9.98, 5.664], [3.38, 1.358, 6.367], [6.757, 5.049, 8.56], [0.74, 9.242, 10.125], [6.169, 8.656, 5.863], [4.841, 9.188, 8.046], [3.642, 8.877, 12.02], [4.156, 10.02, 13.035], [3.032, 5.545, 5.438], [8.821, 7.913, 5.739], [7.364, 7.682, 6.407], [7.902, 3.769, 6.592], [8.517, 7.249, 10.285], [3.181, 2.221, 10.721], [0.332, 0.782, 6.482], [10.494, 8.426, 7.772], [4.138, 2.091, 9.416], [10.331, 9.633, 8.861], [9.469, 2.91, 8.588], [9.344, 3.867, 10.967], [4.723, 3.605, 9.188], [1.531, 3.649, 12.405], [5.232, 0.88, 9.68], [10.488, 4.592, 6.883], [1.016, 7.548, 5.473], [10.39, 3.293, 9.858], [3.54, 8.05, 6.101], [9.413, 3.357, 7.027], [5.841, 6.583, 12.209], [9.99, 2.207, 13.347], [0.295, 0.471, 8.085], [0.416, 1.955, 10.616], [10.304, 8.426, 6.142], [5.802, 5.669, 10.854], [1.853, 0.997, 6.046], [0.651, 9.11, 11.736], [7.225, 7.464, 12.412], [2.923, 2.855, 12.238], [7.718, 3.532, 12.863], [10.142, 1.396, 11.973], [9.912, 2.078, 6.16], [6.963, 6.157, 6.103], [6.827, 3.194, 10.43], [0.913, 4.462, 9.361], [3.625, 4.202, 6.204], [1.872, 6.428, 7.604], [3.115, 1.65, 13.339], [7.798, 8.431, 9.44], [3.843, 9.319, 10.474], [5.978, 4.423, 9.82], [8.545, 1.387, 11.436], [3.558, 1.579, 7.974], [3.666, 2.724, 5.515], [5.741, 3.265, 14.571], [5.077, 9.768, 9.538], [4.565, 7.57, 12.244], [4.324, 0.111, 5.9], [2.386, 6.914, 6.12], [5.187, 4.408, 6.572], [7.48, 7.823, 8.006], [8.774, 7.14, 11.904], [4.714, 9.126, 6.444], [2.556, 3.998, 7.428], [9.827, 8.332, 12.229], [4.822, 4.412, 13.928], [8.036, 2.962, 11.428], [0.418, 0.062, 12.366], [6.7, 4.818, 6.949], [1.29, 4.928, 7.84], [9.373, 5.848, 12.566], [8.784, 9.716, 9.317], [6.566, 5.76, 23.557], [1.316, 8.514, 21.797], [4.759, 5.343, 19.347], [1.308, 5.786, 21.605], [7.296, 0.583, 14.477], [9.086, 3.864, 15.191], [3.809, 4.958, 15.056], [4.82, 8.516, 21.785], [4.818, 0.541, 21.6], [6.566, 0.51, 23.553], [5.411, 4.881, 17.548], [3.064, 5.762, 23.551], [10.069, 9.634, 22.094], [8.314, 1.797, 23.19], [5.14, 2.655, 18.899], [8.315, 7.046, 23.187], [8.382, 0.416, 19.386], [2.57, 1.657, 19.199], [0.717, 5.141, 14.78], [4.816, 1.799, 23.184], [4.815, 3.265, 21.794], [1.167, 3.252, 19.297], [4.146, 3.894, 12.536], [10.066, 8.199, 23.622], [7.603, 10.136, 17.672], [4.453, 0.926, 19.512], [6.564, 8.201, 23.609], [6.865, 3.441, 18.107], [4.816, 7.051, 23.178], [5.912, 8.59, 16.377], [6.564, 2.951, 23.618], [1.027, 3.959, 17.49], [1.312, 3.262, 21.794], [10.063, 5.757, 23.557], [8.322, 8.511, 21.797], [10.207, 4.982, 16.514], [10.061, 4.381, 22.087], [10.062, 2.949, 23.615], [6.496, 9.99, 19.966], [10.127, 4.388, 20.004], [7.6, 2.571, 14.644], [3.062, 4.382, 22.087], [7.466, 7.36, 18.962], [3.069, 8.201, 23.608], [1.242, 10.473, 19.422], [10.069, 0.509, 23.566], [10.293, 4.242, 13.352], [9.977, 9.729, 20.019], [3.063, 2.95, 23.614], [3.069, 9.634, 22.083], [8.321, 0.535, 21.609], [4.817, 5.786, 21.602], [7.855, 2.228, 19.264], [1.314, 1.798, 23.186], [3.07, 0.509, 23.551], [4.566, 7.283, 18.919], [4.854, 10.445, 17.842], [10.514, 1.546, 19.013], [6.204, 0.136, 16.155], [6.566, 4.382, 22.088], [8.312, 3.258, 21.794], [1.313, 7.048, 23.186], [6.677, 4.743, 19.902], [3.087, 9.776, 19.995], [8.313, 5.785, 21.605], [8.646, 5.892, 19.489], [4.443, 0.645, 15.096], [8.496, 4.835, 17.748], [1.311, 0.539, 21.605], [10.251, 7.012, 18.931], [6.572, 9.634, 22.083], [6.113, 8.608, 18.438], [5.053, 6.669, 15.94], [0.407, 6.973, 16.69], [3.27, 8.737, 17.066], [5.793, 5.662, 13.513], [6.928, 2.124, 16.562], [1.167, 8.81, 18.074], [7.062, 9.965, 12.585], [2.297, 7.101, 19.875], [2.338, 6.568, 15.505], [2.069, 8.515, 12.258], [0.413, 7.635, 17.903], [2.961, 4.472, 19.866], [4.022, 3.058, 16.568], [3.902, 0.641, 13.858]]}, "run_times": ["melt and quench of 2 cells with the learned potential PET-MAD, 64 runs (158 atoms): 3,214 to 6,331 s each on 4 vCPUs (AMD EPYC, Intel Xeon).", "r²SCAN relaxation, 126 runs (158 atoms): 135 to 856 s each on 16 vCPUs (AMD EPYC, Intel Xeon).", "HSE06 single point, 4 runs (158 atoms): 378 to 540 s each on 16 vCPUs (AMD EPYC)."]}